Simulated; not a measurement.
{"formula": "Sr2Pt3CuSi4", "space_group": "P-4m2", "property": "orbital make-up of the electronic states", "method": {"name": "r²SCAN, with Löwdin's projections of the states", "program": "our DFT code", "known_error": "In our tests on 61 crystals, our DFT code and VASP agreed within 0.05 eV on a centre and 1 point on a share nine times in ten, but another choice of orbitals often changes a share by 10 to 60% of itself, and typically moves a centre by 0.1 eV, or by 0.3 for an early metal's d and 0.7 for a metal's p."}, "notes": ["Our DFT code projects the states on free atoms' orbitals, made orthogonal by Löwdin's method, and our own script averages over energy, so counts and shares are approximate.", "A shell's centre is the mean energy of the middle 80% of its filled states, over all its element's atoms, and its marks are the means around their 10% and 90% points. Its count includes its share of the bonds, so a formally empty shell has one too.", "Energies are from the Fermi level, and states are counted down to −12 eV, or −17 for Si 3p. A shell may have gaps between its marks, so its centre is a mean and needn't be a level. Weight in a distant band can pull a mark far out, and the centre too.", "Densities of states are of both spins, and are converged to about 5%, except beside narrow peaks and in dips. Those at the Fermi level are averaged over about 0.1 eV, so beside a steep edge they take in its tail.", "The rest of the states lies in shells that aren't named, such as most elements' outer s, or in no orbital, as between the atoms. Most metals' empty p shells aren't projected on, so their neighbours' counts and shares take in part of that weight.", "The empty d shell of Sr is projected on for the shares, and not for the counts.", "The d shell of Sr is wide enough to take in part of the neighbours' states, so its weight at the Fermi level can be too high.", "These states are calculated without spin–orbit coupling, which would split Pt 5d."], "values": {"filled_shells": {"Pt 5d": {"electrons_per_atom": 9.0, "centre_eV": -4.19, "lower_mark_eV": -6.1, "upper_mark_eV": -2.1}, "Cu 3d": {"electrons_per_atom": 9.7, "centre_eV": -3.4, "lower_mark_eV": -4.4, "upper_mark_eV": -2.5}, "Si 3p": {"electrons_per_atom": 3.1, "centre_eV": -3.53, "lower_mark_eV": -6.6, "upper_mark_eV": -0.5}}, "states_at_the_fermi_level_per_eV_per_atom": 0.41, "mean_states_per_eV_per_atom_in_ranges_from_the_fermi_level": {"−1.5 to 0 eV": 0.48, "−0.3 to 0 eV": 0.43, "0 to 0.3 eV": 0.39, "0 to 1.5 eV": 0.34}, "shares_at_the_fermi_level_percent": {"Si 3p": 44, "Sr 4d": 21, "Pt 5d": 19, "Cu 3d": 4, "the rest": 12}, "states_at_the_fermi_level_per_eV_per_atom_of_its_element": {"Sr 4d": 0.43, "Pt 5d": 0.26, "Cu 3d": 0.16, "Si 3p": 0.45}}, "structure": {"cell": {"a": 4.278, "c": 9.9}, "sites": [["Sr", "2g", 0, 0.5, 0.2504], ["Pt", "1a", 0, 0, 0], ["Pt", "2g", 0, 0.5, 0.6221], ["Cu", "1b", 0.5, 0.5, 0], ["Si", "1c", 0.5, 0.5, 0.5], ["Si", "1d", 0, 0, 0.5], ["Si", "2g", 0, 0.5, 0.8745]], "relaxed_in": "r²SCAN", "starting_structure": "a calculated one from the Alexandria database"}, "ground_state": {"method": "r²SCAN", "program": "our DFT code", "energy_above_hull_meV_per_atom": 21, "magnetic_order": "none"}, "notes_on_the_results": {"notes": ["Within 1.5 eV of the Fermi level the density of states, per eV and atom and averaged over about 0.1 eV, is highest (0.57) at −0.40 eV. It stays above half of that from −2.18 to +1.43 eV, which reaches beyond those 1.5 eV. Within 1.5 eV of the Fermi level it is lowest (0.28) at the upper end of that range."]}, "run_times": {"this_property": ["Our DFT code, r²SCAN single point with density of states, 2 runs (10 atoms, 256 k-points, 1,575-point k-mesh for the density of states): 21 to 23 s each on 16 vCPUs (AMD EPYC).", "Of these, the runs added for the analysis of the shells (methods run: r²SCAN) used 5.6 vCPU-minutes.", "Of these, the runs added for the analysis of the Fermi level (methods run: r²SCAN) used 6.1 vCPU-minutes.", "A calculation may also rest on runs that weren't added for it."]}}